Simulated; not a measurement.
{"formula": "NaVO2", "space_group": "C2/m", "property": "phonon spectrum", "method": {"name": "harmonic phonons by finite displacements in r²SCAN+U", "program": "The DFT code for the forces and phonopy 4.13 for the interpolation, with our own scripts for the force constants and sums", "known_error": "In our tests of r²SCAN on magnetic insulators, mostly with a U, the highest optical frequency at Γ, without any longitudinal shift, was typically 1% from the measured one and at worst 35% (17 crystals), and the entropy, which lacks the spins' part, up to 22% too low (4)."}, "notes": ["The force constants are from frozen waves at 14 distinct wavevectors, on a superlattice that is at least 11 Å across.", "The LO–TO splitting is from Born charges and ε∞ found by perturbation theory with PBEsol+U, on the crystal as relaxed in PBEsol+U, with a U of 2.4 eV on V, so the longitudinal modes and the highest frequency are less sure than the rest.", "The optical frequencies at Γ are without the shift of the longitudinal modes.", "The sums over the modes are given whether or not the crystal survives to each temperature, and leave out anharmonicity, thermal expansion and the spins' part.", "An instability between the calculated wavevectors could be missed, as could a weak one to a uniform strain.", "The Debye temperature is that of a Debye spectrum with the same mean frequency, and can lie far from the usual one, which rests on the sound waves.", "The dispersion's lines are in the reciprocal axes of the conventional cell, and run from Γ up to the wave that doubles the primitive cell. A point with * is interpolated, which is least sure for the lowest branches, and can make a real mode imaginary. At ζ = 0 the longitudinal modes have their shift for that direction.", "Wavevectors q are in the reciprocal axes of the conventional cell.", "The remaining notes are on the crystal's structure and ground state.", "In our tests on oxides, the gap in r²SCAN with a U missed measured ones by 0.5 eV on average, and was about as often too wide as too narrow.", "r²SCAN+U can choose the wrong magnetic order, or give one to a crystal that really has none.", "With a U, an order of the d orbitals can distort a crystal far more than it really does."], "caution": "Some of these results are doubtful; see the notes after them.", "structure": {"cell": {"a": 5.27, "b": 2.971, "c": 5.637, "beta": 108.67}, "sites": [["Na", "2a", 0, 0, 0], ["V", "2d", 0, 0.5, 0.5], ["O", "4i", 0.2288, 0, 0.7028]], "relaxed_in": "r²SCAN+U (U = 1 eV on V)", "starting_structure": "a calculated one from the Materials Project"}, "values": {"has_imaginary_modes": false, "highest_frequency_cm-1": 652, "optical_frequencies_at_gamma_cm-1": [192, 200, 309, 392, 398, 408, 460, 528, 570], "highest_longitudinal_frequency_at_gamma_cm-1": 652, "frequencies_at_zone_boundary_cm-1": {"q = (0, 0, 1/2)": [94, 97, 164, 170, 172, 302, 395, 402, 406, 459, 587, 634], "q = (1/2, 1/2, 0)": [168, 224, 241, 248, 270, 309, 336, 417, 441, 482, 507, 551], "q = (1, 0, 0)": [187, 207, 215, 224, 302, 326, 385, 387, 401, 463, 512, 582], "q = (1, 0, 1/2)": [188, 213, 244, 249, 291, 295, 393, 395, 413, 450, 514, 574], "q = (1/2, 1/2, 1/2)": [196, 205, 224, 238, 272, 298, 356, 395, 446, 476, 522, 555]}, "dispersion_cm-1": {"(ζ, 0, 0)": {"ζ = 0": [0, 0, 0, 192, 203, 313, 392, 398, 408, 513, 570, 648], "ζ = 1/4*": [71, 77, 116, 191, 219, 303, 391, 406, 408, 501, 558, 646], "ζ = 1/2": [144, 146, 191, 221, 245, 282, 387, 405, 406, 487, 528, 633], "ζ = 3/4*": [185, 198, 201, 230, 287, 304, 385, 391, 403, 475, 507, 605], "ζ = 1": [187, 207, 215, 224, 302, 326, 385, 387, 401, 463, 512, 582]}, "(0, ζ, 0)": {"ζ = 0": [0, 0, 0, 192, 200, 309, 392, 398, 460, 528, 570, 612], "ζ = 1/4*": [110, 128, 208, 213, 242, 291, 407, 410, 433, 483, 533, 611], "ζ = 1/2": [206, 218, 244, 250, 265, 287, 382, 404, 417, 471, 493, 566], "ζ = 3/4*": [216, 219, 229, 241, 281, 306, 372, 410, 449, 461, 474, 550], "ζ = 1": [187, 207, 215, 224, 302, 326, 385, 387, 401, 463, 512, 582]}, "(0, 0, ζ)": {"ζ = 0": [0, 0, 0, 192, 200, 366, 392, 398, 408, 461, 570, 630], "ζ = 1/8*": [32, 33, 57, 189, 196, 358, 392, 399, 408, 460, 573, 630], "ζ = 1/4*": [61, 63, 110, 180, 187, 338, 393, 400, 407, 460, 579, 632], "ζ = 3/8*": [84, 87, 153, 170, 176, 314, 394, 402, 407, 459, 585, 634], "ζ = 1/2": [94, 97, 164, 170, 172, 302, 395, 402, 406, 459, 587, 634]}}, "density_of_states": {"bin_width_cm-1": 40, "percent_of_modes": [0, 0, 1, 3, 10, 15, 9, 10, 2, 8, 13, 8, 8, 5, 5, 2, 0]}, "mean_frequency_cm-1": 345, "mean_frequency_by_element_cm-1": {"Na": 238, "V": 284, "O": 429}, "debye_temperature_of_the_mean_frequency_K": 662, "widest_gap_cm-1": 0, "zero_point_energy_meV_per_atom": 64.2, "vibrational_free_energy_meV_per_atom": {"50 K": 64, "100 K": 63, "200 K": 57, "298 K": 42, "600 K": -38, "1000 K": -201}, "vibrational_entropy_J_per_K_mol_atoms": {"50 K": 0.4, "100 K": 2.8, "200 K": 10.3, "298 K": 17.4, "600 K": 32.6, "1000 K": 44.9}, "isochoric_heat_capacity_J_per_K_mol_atoms": {"50 K": 1.3, "100 K": 6.5, "200 K": 15.4, "298 K": 19.6, "600 K": 23.4, "1000 K": 24.4}, "isochoric_specific_heat_at_298_K_J_per_g_K": 0.74, "mean_on_site_force_constant_N_per_m": {"Na": 81, "V": 289, "O": 185}, "rms_displacement_along_one_axis_at_298_K_Å": {"Na": 0.087, "V": 0.06, "O": 0.07}, "rms_displacement_along_one_axis_at_0_K_Å": {"Na": 0.057, "V": 0.038, "O": 0.053}, "rms_displacement_by_axis_at_298_K_Å": {"Na": {"a": 0.089, "b": 0.089, "c": 0.083}, "V": {"a": 0.059, "b": 0.057, "c": 0.064}, "O": {"a": 0.072, "b": 0.067, "c": 0.073}}}, "ground_state": {"method": "r²SCAN+U", "program": "dft", "energy_above_hull_meV_per_atom": 0, "magnetic_order": "antiferromagnetic", "kind_of_order_is_decided_in_this_method": false}, "notes_on_the_results": {"notes": ["The zone's boundary is listed only where a wave doubles the cell. The softest mode there has 68% of its kinetic energy on V and 32% on O, and moves the atoms mostly along b. V moves furthest.", "The spectrum has no gap wider than 6 cm⁻¹.", "The forces are those of its calculated antiferromagnetic order at 0 K.", "Its d or f orbitals are ordered, and how its modes split depends on which of their states the search found.", "The remaining notes are on the crystal's structure and ground state.", "The crystal's structure is within 0.1 Å of space group R-3m.", "The crystal's relaxation began in space group R-3m with 4 atoms in the primitive cell, and didn't keep that symmetry.", "The magnetic order is undecided, since the states that were compared may fill their orbitals differently."]}, "run_times": {"this_property": ["r²SCAN+U single point, 81 runs (spin-polarised): from 9 s (8 atoms, 384 k-points) to 6.8 min (32 atoms, 96 k-points) on 16 vCPUs, summing to 88 min.", "PBEsol+U single point, 5 runs (8 atoms, spin-polarised): from 7 s (80 k-points, light settings) to 16 s (540 k-points) on 4 vCPUs (AMD EPYC), summing to 50 s.", "PBEsol+U search for the lowest filling of the orbitals, 2 runs (8 atoms, 36 k-points, spin-polarised, light settings): 3 to 15 s each on 4 vCPUs (AMD EPYC).", "PBEsol+U relaxation (8 atoms, 135 k-points, spin-polarised, 8 steps): 15 s on 4 vCPUs (AMD EPYC).", "PBEsol+U single point with band energies (8 atoms, 540 k-points, bands at 198 k-points, spin-polarised): 13 s on 16 vCPUs (AMD EPYC).", "PBEsol+U single point with band energies (8 atoms, 540 k-points, bands at 37 k-points, spin-polarised): 15 s on 4 vCPUs (AMD EPYC).", "PBEsol+U DFPT permittivity and Born charges with their ground state (8 atoms, 270 k-points, 384-point k-mesh for the field's response in a reduced basis, 864-point k-mesh for the sum of the electric susceptibility, spin-polarised): 2.4 min on 16 vCPUs (AMD EPYC).", "phonopy, phonon spectrum and thermal properties from given force constants (4 atoms): 3 s on 4 vCPUs (AMD EPYC).", "phonopy, phonon density of states from given force constants (4 atoms): 2 s on 4 vCPUs (AMD EPYC).", "phonopy, phonon dispersion from given force constants (4 atoms): 2 s on 4 vCPUs (AMD EPYC).", "Together these used 24 vCPU-hours."]}}